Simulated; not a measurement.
{"formula": "YS", "space_group": "Fm-3m", "property": "relaxed structure and ground state", "method": {"name": "r²SCAN", "program": "dft", "in_general": "The crystal is relaxed with density functional theory in a plane-wave PAW code, using r²SCAN, a meta-GGA functional, with spin. DFT starts from a learned potential's guess (PET-MAD or PET-OMat) where that lies near the starting structure, and from the starting structure too where the guess goes far. A few collinear magnetic orders are tried wherever a moment survives, and the relaxation keeps the starting symmetry unless such an order lowers it. All this is at 0 K, for perfectly ordered crystals, without zero-point energy, spin–orbit coupling, a Hubbard U or long-range dispersion forces."}, "structure": {"cell": {"a": 5.526}, "sites": [["Y", "4a", 0, 0, 0], ["S", "4b", 0.5, 0.5, 0.5]], "relaxed_in": "r²SCAN", "starting_structure": "a measured one from the Crystallography Open Database", "before_relaxation": {"space_group": "Fm-3m", "cell": {"a": 5.487}, "sites": [["Y", "4a", 0, 0, 0], ["S", "4b", 0.5, 0.5, 0.5]]}}, "values": {"volume_Å3_per_atom": 21.09, "density_g_per_cm3": 4.76, "formation_energy_eV_per_atom": -2.264, "cohesive_energy_eV_per_atom": 5.8, "band_gap_eV": 0.0, "magnetic_order": "none"}, "measured": ["Measured at an unlisted temperature: a = 5.487 Å (High Temperature Science 2, 398, 1970; COD 1539528). The relaxed volume is 2.1% larger."], "notes_on_the_results": {"notes": ["Relaxed YS: space group Fm-3m, 2 atoms in the primitive cell, 21.09 Å³ per atom, 4.76 g/cm³", "Neighbours: Y has 6 S at 2.76 Å [YS₆ octahedron]. S has 6 Y at 2.76 Å. The shortest Y–Y distance is 3.91 Å.", "Formation energy: −2.264 eV per atom, from hcp Y (space group P6_3/mmc, ferromagnetic in r²SCAN, unlike the real metal; the moments lower it by about 40 meV per atom) and orthorhombic S₈ (space group Fddd).", "Magnetism: no moments. No lower state came from starting with parallel spins.", "Band gap (r²SCAN): none, so it is a metal. The density of states at the Fermi level, averaged over about 0.1 eV, is 0.45 per eV per atom."]}, "run_times": {"this_calculation": ["r²SCAN single point, 4 runs (2 atoms): from 2 s (11×11×11 k-mesh, light settings) to 6 s (11×11×11 k-mesh, spin-polarised, light settings) on 4 vCPUs, summing to 15 s.", "r²SCAN relaxation, 2 runs (2 atoms, 4 steps): 6 s (13×13×13 k-mesh) and 10 s (17×17×17 k-mesh) on 4 vCPUs (Intel Xeon).", "r²SCAN single point with band energies (2 atoms, 1,024 k-points, bands at 177 k-points): 4 s on 4 vCPUs (Intel Xeon).", "Together these used 2.3 vCPU-minutes."]}}